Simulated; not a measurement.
{"formula": "Hf2RuB2", "space_group": "P4/mbm", "property": "Mössbauer parameters", "of": {"nucleus": "99Ru"}, "method": {"name": "r²SCAN", "program": "dft", "known_error": "In our tests its isomer shifts missed 11 measured ones by 0.06 mm/s on average, of a range of 1.9."}, "notes": ["The parameters are for atoms at rest. Velocities are for the γ ray of 89.4 keV. The coupling is eQVzz, for the excited level's tabulated quadrupole moment Q of +231 mb (Stone, IAEA, INDC(NDS)-0833, 2021).", "The hyperfine field rests on the calculated magnetic order, leaves out its orbital and dipolar parts, which can be as large, and isn't given as a value. In our tests on two oxides, with parallel spins, it was 0.9 and 2.9 times the measured one.", "The isomer shift is against Ru metal, from the density at the nucleus by a straight line that is fitted to the measured shifts of 11 sites. Four of those are complex ions, which we calculated in salts of our own choice. We haven't compared this nucleus's calculated couplings with measured ones.", "Spin–orbit coupling is left out, which can move the gradients at and beside Hf. In our tests it moved some heavy elements' by next to nothing, and Bi's in Bi₂Se₃ by over half.", "The gradients are those of the magnetic state, whose order, uneven filling of the orbitals or slight distortion can give a site a gradient or an asymmetry that the structure's symmetry forbids."], "caution": "The crystal's structure or ground state is in some doubt; see the notes after the results.", "values": {"sites": {"Ru": {"isomer_shift_mm_per_s": -0.06, "quadrupole_coupling_mm_per_s": 0.76, "Vzz_1e21_V_per_m2": 9.8, "asymmetry": 0, "Vzz_axis": "along c", "contact_hyperfine_field_T": null}}}, "structure": {"cell": {"a": 6.113, "c": 3.409}, "sites": [["Hf", "4g", 0.1803, 0.6803, 0], ["Ru", "2b", 0, 0, 0.5], ["B", "4h", 0.3928, 0.8928, 0.5]], "relaxed_in": "r²SCAN", "starting_structure": "a calculated one from the Alexandria database"}, "ground_state": {"method": "r²SCAN", "program": "dft", "energy_above_hull_meV_per_atom": 83, "magnetic_order": "ferromagnetic", "kind_of_order_is_decided_in_this_method": false}, "notes_on_the_results": {"notes": ["At Ru the calculation gives a contact hyperfine field of +2.5 T, counted as positive along the crystal's net spin moment.", "By Löwdin's projections, Ru's d orbitals hold 7.21 electrons, and dxy + dx²−y² − (dxz + dyz)/2 − dz² is −0.16, with z along the axis of Vzz. These counts move charge from anions to cations, so they compare only between sites with like neighbours, and to about 0.03 electron. A positive imbalance makes Vzz more positive, but uneven p orbitals, which aren't counted, often outweigh it.", "The remaining notes are on the crystal's structure and ground state.", "The magnetic order is undecided, since the lowest states are too close to rank with confidence. DFT often gives a metal weak moments that the real one lacks, so this one's may not be real."]}, "run_times": {"this_property": ["r²SCAN single point with electric field gradients, 2 runs (10 atoms, spin-polarised): 47 s (1,440 k-points) and 1.8 min (3,146 k-points) on 16 vCPUs (Intel Xeon).", "r²SCAN single point (10 atoms, 640 k-points, spin-polarised): 79 s on 4 vCPUs (AMD EPYC).", "Together these used 46 vCPU-minutes."]}}